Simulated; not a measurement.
{"formula": "C6H5N2Cl", "space_group": "P-1", "property": "Bader charges", "method": {"name": "r²SCAN+rVV10, with Bader's analysis of the density", "program": "our DFT code", "known_error": "In our tests on over 100 crystals, our DFT code's and VASP's mean charges of an element differed by 0.01 e in the median, and by about 0.3 e at most, in perchlorates, where our DFT code's match a calculation with all the electrons."}, "notes": ["Sites are numbered by element in the order of the structure's list, and are given only where an element's atoms differ by 0.05 e or more.", "A Bader charge is not an oxidation state: in a salt it's usually smaller, and in an alloy it also counts how the atoms share the space.", "Our own script averages the atoms' charges, and gives any maximum of the density on a bond between two like atoms of a non-metal or metalloid to those atoms.", "The remaining notes are on the crystal's structure and ground state.", "In a crystal of molecules, the gap in r²SCAN+rVV10 was typically 35 to 45% narrower than by G₀W₀ in our tests."], "values": {"mean_charges_e": {"C": 0.36, "H": 0.24, "N": -1.31, "Cl": -0.75}, "charges_of_unlike_sites_e": {"C1": 0.04, "C2": 0.08, "C3": 0.53, "C4": 0.47, "C5": 0.97, "C6": 0.06, "H1": 0.53, "H2": 0.18, "H3": 0.18, "H4": 0.19, "H5": 0.16, "N1": -1.37, "N2": -1.25}, "mean_basin_volumes_Å3": {"C": 10.1, "H": 4.9, "N": 18.1, "Cl": 34.7}}, "structure": {"cell": {"a": 6.291, "b": 7.283, "c": 8.121, "alpha": 64.29, "beta": 69.93, "gamma": 76.06}, "sites": [["C", "2i", 0.1102, 0.1821, 0.1339], ["C", "2i", 0.1129, 0.7236, 0.8616], ["C", "2i", 0.1416, 0.6792, 0.5805], ["C", "2i", 0.1991, 0.1631, 0.2741], ["C", "2i", 0.2113, 0.6933, 0.0072], ["C", "2i", 0.2403, 0.6524, 0.7185], ["H", "2i", 0.1493, 0.2145, 0.516], ["H", "2i", 0.2104, 0.1294, 0.0212], ["H", "2i", 0.2298, 0.6323, 0.4626], ["H", "2i", 0.3691, 0.0899, 0.2841], ["H", "2i", 0.4112, 0.5764, 0.7142], ["N", "2i", 0.0715, 0.231, 0.4115], ["N", "2i", 0.2942, 0.6595, 0.1256], ["Cl", "2i", 0.3202, 0.1841, 0.6804]], "relaxed_in": "r²SCAN+rVV10", "starting_structure": "a measured one from the Crystallography Open Database"}, "ground_state": {"method": "r²SCAN+rVV10", "program": "our DFT code", "energy_above_hull_meV_per_atom": 303, "magnetic_order": "none"}, "notes_on_the_results": {"notes": ["The remaining notes are on the crystal's structure and ground state.", "Its volume ends 11% smaller than in the measured structure from which it began. The calculation leaves out thermal and zero-point expansion."]}, "run_times": {"this_property": ["Our DFT code, r²SCAN+rVV10 single point with Bader charges (28 atoms, 150 k-points): 21 s on 16 vCPUs (Intel Xeon)."]}}